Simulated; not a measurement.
{"material": "amorphous SiO₂/largely crystalline HfO₂ with an oxide layer of 75% Sn and 25% Ag", "family": "dipole layers between amorphous silica and largely crystalline hafnia", "design": {"dopant": "Sn", "codopant": "Ag", "share": 25}, "added_cations_1e14_per_cm2": {"Ag": 1.81, "Sn": 5.44}, "method": "Learned potentials made this structure. NEP89 quenched the two films, and PET-MAD relaxed them, and then, with every mass set to 25 u, melted the middle of the stack at 5000 K, held it at 3200 K for 4.5 ps, cooled it to 1400 K in 9 ps and then to 100 K, and relaxed it. r²SCAN at 500 eV (PAW, Γ point, dipole correction) then relaxed it for up to 12 steps, towards 0.12 eV/Å. Atoms tagged 0 stayed where the potentials put them, and those tagged 2 moved as one body. The undoped stacks' and crystalline oxides' values were calculated beforehand in the DFT code, with the same PAW files. A threshold shift is the vacuum step of a blank, which is the same stack with a layer of HfO₂, less this stack's.", "check_against_measurements": "This method missed its check: for six elements, differences between mean shifts were 0.32 V off, where 0.25 was allowed and predicting no change gives 0.44. That supports a large change's direction, and not its size. The other quantities are unchecked. No measured shift was compared for Ag. No measured shift was compared for Sn.", "limits": "There is no silicon channel, gate metal or fixed charge, and the layer was put at the interface by hand. The potentials have no explicit long-range electrostatics. PET-MAD's energies favour large dipoles more than r²SCAN's do, so it probably exaggerates differences between layers. The slab's free faces can set its gap. The melt's height is fixed by an assumed volume for each oxide, which the added thickness mostly repeats.", "note": "This is one small glass. Its step scatters from glass to glass by 0.6 to 1.2 V, depending on the layer, so only the mean of many is a prediction. A state's shares are as the DFT code divides it among the atoms, and another division would give other shares.", "zero_of_the_shifts": "The blank only adds HfO₂ to HfO₂, which should shift nothing, yet its vacuum step lies 0.26 ± 0.05 V from that of the stack with no layer, for an unknown cause. So the zero of these shifts is unsure by about that much, and those from the blank were mostly more negative than the measured ones. This layer's mean shift is negative from the blank and positive from the stack with no layer, so the calculation doesn't show which way it moves a threshold.", "threshold_shift_of_all_cells_V": {"mean": -0.268, "standard_error": 0.071, "cells": 116, "mean_from_the_stack_with_no_layer": 0.018}, "r2SCAN": {"vacuum_step_hafnia_less_silica_eV": -0.517, "slab_gap_eV": 2.45, "highest_filled_state_shares": {"O": 0.95, "Si": 0.0, "Hf": 0.05, "Ag": 0.0, "Sn": 0.0}, "lowest_empty_state_shares": {"O": 0.57, "Si": 0.03, "Hf": 0.05, "Ag": 0.09, "Sn": 0.26}, "threshold_shift_V": -1.185, "largest_force_left_eV_per_angstrom": 0.19, "dopants": {"Ag": {"effective_coordination_number": 3.63, "oxygen_bond_angstrom": 2.317, "share_of_its_oxygens_on_Si": 0.3, "share_of_its_oxygens_on_Hf": 0.6}, "Sn": {"effective_coordination_number": 4.53, "oxygen_bond_angstrom": 2.01, "share_of_its_oxygens_on_Si": 0.31, "share_of_its_oxygens_on_Hf": 0.65}}, "Si_O_Si_bridges": 42, "oxygens_on_one_Si": 12, "O_O_bonds": 0}, "structure_from_the_learned_potentials": {"cell_angstrom": [10.5, 10.5, 29.0], "elements": "O O O O O Si Si Si Si O Si Si O O O O O O O O Si Si O O Si Si O O O O Si O O Si Si O O Si O O Si Si Si Si O Si O O O O O O Si Si O O O Si O O O O O Si O O O O O Si O O Hf O Hf Hf Hf Hf O O O O O O O O O O O Hf O O O O O O O O O O O O O O Hf Hf Hf O O O O O Hf Hf Hf O O O O O Hf Hf Hf Hf Hf Hf O Hf O Hf Hf O O O O O Hf Hf O O Hf O O O O Ag O O O O O Sn O O O O O Sn Sn Sn O Sn Sn O Ag", "tags": "011010011110010011100101011000111100001111111011100001110000000000111001221111211121211221222121121212211212212121211212122122221122111121222112111111111111111111111", "positions_angstrom": [[1.5, 6.109, 8.581], [9.47, 2.047, 11.969], [0.148, 10.06, 11.415], [9.453, 1.032, 5.254], [9.998, 7.813, 12.655], [4.208, 8.184, 6.26], [9.647, 2.476, 6.049], [9.43, 6.455, 13.361], [0.23, 8.443, 11.391], [3.586, 9.416, 10.335], [7.925, 4.975, 9.395], [3.072, 6.487, 8.448], [7.533, 4.379, 7.951], [8.305, 5.926, 12.284], [8.498, 3.562, 5.636], [2.8, 2.696, 7.574], [2.474, 1.822, 9.948], [2.119, 3.504, 12.096], [5.795, 5.486, 11.877], [9.347, 2.106, 7.612], [7.524, 4.675, 6.364], [9.897, 10.105, 18.066], [7.769, 8.031, 7.693], [4.496, 3.381, 10.857], [6.704, 9.218, 7.723], [10.481, 6.571, 8.872], [8.524, 7.155, 14.545], [3.265, 4.152, 5.489], [8.193, 6.123, 5.98], [9.105, 8.671, 5.453], [3.148, 2.505, 11.3], [6.347, 2.913, 12.639], [9.094, 0.684, 9.745], [6.643, 9.758, 12.077], [9.963, 10.041, 5.766], [0.976, 9.902, 5.246], [5.645, 8.907, 6.538], [2.952, 1.328, 8.438], [5.882, 0.124, 10.933], [3.662, 1.266, 12.228], [6.994, 6.555, 11.526], [3.305, 8.046, 11.144], [9.361, 0.562, 11.326], [5.927, 3.91, 11.405], [9.536, 5.303, 9.296], [2.338, 2.895, 6.017], [8.179, 10.198, 12.005], [3.515, 6.836, 10.048], [7.27, 6.382, 9.924], [3.351, 7.867, 7.613], [0.69, 3.065, 5.885], [9.98, 10.101, 7.388], [4.397, 5.188, 6.127], [4.91, 10.125, 9.754], [5.821, 9.006, 9.045], [3.936, 8.212, 12.678], [5.934, 4.643, 5.924], [2.359, 10.478, 5.862], [3.961, 5.355, 7.696], [3.424, 9.337, 5.44], [2.252, 0.192, 7.494], [2.692, 1.472, 5.267], [4.458, 0.77, 8.702], [8.807, 7.499, 6.586], [10.143, 7.243, 7.449], [4.354, 6.725, 5.512], [10.332, 7.737, 9.997], [4.626, 7.716, 17.024], [7.242, 3.863, 10.402], [9.003, 0.622, 8.169], [7.481, 0.161, 7.74], [1.773, 8.094, 11.69], [3.963, 4.833, 23.325], [5.113, 3.082, 23.75], [8.146, 8.29, 19.59], [1.713, 1.267, 15.849], [8.118, 4.869, 19.676], [8.732, 7.948, 16.322], [10.363, 3.092, 23.754], [8.895, 10.19, 19.334], [0.56, 3.043, 15.487], [1.593, 3.101, 19.997], [2.671, 3.09, 23.7], [6.803, 6.473, 20.124], [5.434, 4.834, 21.936], [6.723, 4.733, 18.125], [1.905, 7.71, 17.9], [5.432, 8.335, 21.933], [10.36, 10.091, 23.748], [7.492, 0.991, 16.108], [7.918, 10.09, 23.699], [7.96, 8.339, 21.742], [5.434, 1.337, 21.931], [1.134, 10.316, 14.574], [2.668, 10.087, 23.696], [7.527, 7.306, 17.704], [8.44, 4.164, 14.665], [2.712, 1.342, 21.741], [0.142, 5.389, 13.63], [2.71, 8.341, 21.736], [9.091, 10.077, 16.617], [5.11, 10.086, 23.746], [5.108, 6.584, 23.748], [0.667, 0.597, 17.849], [2.714, 8.345, 19.62], [1.298, 10.092, 22.223], [9.488, 4.044, 16.361], [7.961, 4.838, 21.744], [10.359, 6.588, 23.75], [4.039, 6.727, 19.703], [7.916, 6.592, 23.699], [4.048, 2.991, 19.497], [6.552, 3.086, 22.224], [2.343, 1.32, 19.302], [1.302, 3.092, 22.225], [1.555, 10.036, 20.113], [9.292, 6.617, 19.887], [7.963, 1.341, 21.743], [3.705, 10.001, 18.831], [7.92, 3.089, 23.701], [5.629, 6.54, 18.43], [3.961, 8.335, 23.322], [9.211, 8.339, 23.327], [2.879, 4.767, 19.526], [6.548, 6.586, 22.224], [9.214, 4.838, 23.328], [2.667, 6.591, 23.692], [3.966, 1.336, 23.324], [1.509, 6.515, 20.13], [2.912, 6.451, 16.59], [6.549, 10.087, 22.224], [0.183, 8.341, 21.937], [9.889, 6.244, 16.546], [6.985, 3.175, 20.126], [5.829, 2.017, 15.294], [8.396, 1.158, 14.418], [9.215, 1.341, 23.328], [0.233, 6.406, 18.453], [0.184, 1.344, 21.937], [2.712, 4.836, 21.739], [1.297, 6.59, 22.221], [2.869, 1.714, 17.408], [6.63, 8.098, 11.907], [0.182, 4.84, 21.935], [6.627, 9.54, 16.21], [5.594, 8.139, 14.609], [9.642, 4.527, 18.427], [9.956, 8.396, 18.108], [5.945, 10.207, 13.456], [2.233, 7.553, 15.116], [6.217, 8.836, 19.229], [4.638, 1.228, 13.943], [2.941, 5.01, 15.16], [2.903, 2.36, 14.596], [4.236, 5.154, 17.771], [1.749, 5.14, 17.864], [6.117, 1.088, 17.884], [8.206, 2.741, 13.347], [5.802, 2.919, 18.571], [2.561, 9.068, 14.01], [8.38, 2.543, 16.995], [1.706, 4.056, 13.976], [5.285, 9.701, 17.677], [3.689, 10.358, 15.132], [4.41, 3.45, 16.298]]}, "structure_after_r2SCAN": {"cell_angstrom": [10.5, 10.5, 29.0], "elements": "O O O O O Si Si Si Si O Si Si O O O O O O O O Si Si O O Si Si O O O O Si O O Si Si O O Si O O Si Si Si Si O Si O O O O O O Si Si O O O Si O O O O O Si O O O O O Si O O Hf O Hf Hf Hf Hf O O O O O O O O O O O Hf O O O O O O O O O O O O O O Hf Hf Hf O O O O O Hf Hf Hf O O O O O Hf Hf Hf Hf Hf Hf O Hf O Hf Hf O O O O O Hf Hf O O Hf O O O O Ag O O O O O Sn O O O O O Sn Sn Sn O Sn Sn O Ag", "tags": "011010011110010011100101011000111100001111111011100001110000000000111001221111211121211221222121121212211212212121211212122122221122111121222112111111111111111111111", "positions_angstrom": [[1.5, 6.109, 8.581], [9.475, 1.87, 11.986], [0.173, 9.901, 11.49], [9.453, 1.032, 5.254], [10.148, 7.505, 12.677], [4.208, 8.184, 6.26], [9.647, 2.476, 6.049], [9.52, 6.116, 13.292], [0.264, 8.291, 11.438], [3.546, 9.339, 10.261], [7.953, 4.89, 9.401], [3.072, 6.487, 8.448], [7.533, 4.379, 7.951], [8.401, 5.701, 12.168], [8.498, 3.562, 5.636], [2.8, 2.696, 7.574], [2.427, 1.769, 9.917], [2.149, 3.313, 12.103], [5.86, 5.295, 11.913], [9.347, 2.106, 7.612], [7.524, 4.675, 6.364], [9.974, 9.414, 17.966], [7.769, 8.031, 7.693], [4.51, 3.273, 10.807], [6.704, 9.218, 7.723], [10.477, 6.535, 8.859], [8.621, 6.761, 14.479], [3.265, 4.152, 5.489], [8.193, 6.123, 5.98], [9.105, 8.671, 5.453], [3.17, 2.392, 11.253], [6.352, 2.668, 12.54], [9.183, 0.593, 9.735], [6.689, 9.533, 12.077], [9.963, 10.041, 5.766], [0.976, 9.902, 5.246], [5.645, 8.907, 6.538], [2.952, 1.328, 8.438], [5.846, -0.076, 11.008], [3.708, 1.082, 12.049], [7.048, 6.359, 11.529], [3.364, 7.964, 11.09], [9.402, 0.403, 11.312], [5.962, 3.736, 11.372], [9.553, 5.254, 9.275], [2.338, 2.895, 6.017], [8.204, 10.004, 11.905], [3.546, 6.754, 10.02], [7.254, 6.272, 9.915], [3.351, 7.867, 7.613], [0.69, 3.065, 5.885], [9.98, 10.101, 7.388], [4.397, 5.188, 6.127], [4.886, 10.087, 9.754], [5.814, 8.991, 9.03], [4.052, 8.036, 12.562], [5.934, 4.643, 5.924], [2.359, 10.478, 5.862], [3.961, 5.355, 7.696], [3.424, 9.337, 5.44], [2.252, 0.192, 7.494], [2.692, 1.472, 5.267], [4.458, 0.77, 8.702], [8.807, 7.499, 6.586], [10.143, 7.243, 7.449], [4.354, 6.725, 5.512], [10.363, 7.669, 10.015], [4.766, 7.096, 17.176], [7.274, 3.737, 10.358], [9.003, 0.622, 8.169], [7.481, 0.161, 7.74], [1.845, 8.014, 11.732], [4.091, 3.938, 23.181], [5.241, 2.187, 23.606], [8.343, 7.579, 19.563], [1.692, 0.691, 15.79], [8.325, 4.068, 19.584], [8.618, 7.432, 16.291], [10.491, 2.196, 23.61], [9.15, 9.428, 19.338], [0.431, 2.529, 15.461], [1.84, 2.206, 19.838], [2.799, 2.194, 23.556], [6.946, 5.645, 20.01], [5.562, 3.938, 21.792], [7.057, 4.086, 17.916], [1.972, 6.972, 17.743], [5.56, 7.44, 21.789], [10.488, 9.195, 23.604], [7.38, 0.225, 15.8], [8.046, 9.194, 23.555], [8.088, 7.443, 21.598], [5.562, 0.441, 21.787], [1.046, 9.644, 14.652], [2.796, 9.191, 23.552], [7.46, 6.83, 17.76], [8.325, 3.797, 14.648], [2.84, 0.446, 21.597], [0.159, 4.996, 13.563], [2.838, 7.445, 21.592], [9.04, 9.538, 16.6], [5.238, 9.19, 23.602], [5.236, 5.688, 23.604], [0.724, -0.08, 17.758], [2.843, 7.472, 19.505], [1.426, 9.196, 22.079], [9.282, 3.416, 16.369], [8.089, 3.942, 21.6], [10.487, 5.692, 23.606], [4.161, 5.816, 19.578], [8.044, 5.696, 23.555], [4.423, 2.414, 19.156], [6.68, 2.19, 22.08], [2.419, 0.37, 19.126], [1.43, 2.196, 22.081], [1.624, 9.114, 19.939], [9.434, 5.849, 19.671], [8.091, 0.446, 21.599], [3.861, 9.201, 18.842], [8.048, 2.194, 23.556], [5.788, 5.701, 18.352], [4.089, 7.439, 23.178], [9.339, 7.443, 23.183], [3.038, 3.87, 19.375], [6.676, 5.69, 22.08], [9.342, 3.942, 23.184], [2.795, 5.695, 23.548], [4.094, 0.44, 23.18], [1.604, 5.718, 19.977], [3.102, 5.803, 16.504], [6.677, 9.191, 22.08], [0.31, 7.445, 21.793], [9.652, 5.486, 16.559], [7.189, 2.351, 19.916], [5.84, 1.519, 15.064], [8.568, 0.812, 14.392], [9.343, 0.445, 23.184], [0.365, 5.64, 18.259], [0.312, 0.449, 21.793], [2.84, 3.94, 21.595], [1.425, 5.694, 22.076], [2.952, 0.888, 17.275], [6.713, 7.89, 11.935], [0.31, 3.944, 21.791], [6.744, 8.693, 16.072], [5.471, 7.64, 14.472], [9.866, 3.644, 18.365], [10.041, 7.716, 17.84], [6.098, 9.962, 13.516], [2.677, 6.99, 14.975], [6.51, 8.477, 19.546], [4.513, 0.812, 13.798], [2.974, 4.415, 15.054], [2.736, 1.815, 14.466], [4.452, 4.494, 17.437], [1.937, 4.418, 17.707], [6.076, 0.276, 17.552], [8.13, 2.388, 13.351], [6.2, 2.155, 18.231], [2.51, 8.557, 13.919], [7.97, 1.874, 16.924], [1.6, 3.56, 13.993], [5.563, 8.888, 17.841], [3.634, 9.901, 14.89], [4.736, 2.964, 16.073]]}, "run_times": ["melt and quench of 2 cells with the learned potential PET-MAD, 64 runs (165 atoms): 2,189 to 5,012 s each on 4 vCPUs (AMD EPYC, Intel Xeon).", "r²SCAN relaxation, 127 runs (165 atoms): 136 to 1,533 s each on 16 vCPUs (AMD EPYC, Intel Xeon).", "HSE06 single point, 4 runs (165 atoms): 758 to 1,166 s each on 16 vCPUs (Intel Xeon)."]}